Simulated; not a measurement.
{"subject": "Diffusion of one Cu adatom on Rh(111) under 1.5% of biaxial compression", "series": ["Adatoms on Rh(111) under 1.5% of biaxial compression, in which the adatom changes", "Cu adatoms on Rh(111), under strain, in which the biaxial strain changes"], "substrate": "The cell has Rh₆₄ and one adatom, in 10.53 × 10.53 Å at 60°, and is 22.1 Å high. It was cut from the fcc crystal (a = 3.780 Å in PBEsol), with close-packed rows along x, and its lowest 32 atoms are held. The clean slab was relaxed in each semilocal method, also from one random shake, which found nothing lower by over 0.02 eV. No other reconstruction was tried, whatever the real face does.", "method": {"PBEsol": "Plane-wave PAW in the DFT code, with a cutoff of 420 eV (the middle of a smooth one), 3 × 3 k-points centred on Γ, Gaussian smearing of 0.15 eV extrapolated to zero, and a dipole correction. Sites and saddles were run without spin, unless a test of each found a lower magnetic state. Each site and saddle is converged to 0.03 eV/Å on DFT's own forces, and each saddle's DFT curvature along its path is negative or nearly zero, unless a doubt says otherwise. Forces had an SCF tolerance of 1e-6 eV an atom, which is looser than the default. Each energy had the default, and the program's search for lower electronic states. In a magnetic slab that search keeps the order of the slab's moments.", "r²SCAN+rVV10": "Converged in the same way at its own lattice constant (+0.2%), with a cutoff of 450 eV. Its points began at PBEsol's, and it had no search of its own for other sites or paths.", "RPBE": "Converged in the same way at its own lattice constant (+1.9%), with a cutoff of 420 eV. Its points began at PBEsol's, and it had no search of its own for other sites or paths.", "search": "The learned potential PET-MAD-S v1.6.0, corrected to this case's 11 PBEsol points, proposed the structures. From 6 unlike places it found 2 sites and traced 1 path between sites, and 4 exchanges with one surface atom, of which DFT followed the lowest if it came within about 0.6 eV of the hops. Every energy here is DFT's, but which sites a saddle joins, and the stability of each point in other directions, rest on that corrected potential. An exchange that DFT didn't follow can still end far below the adatom's lowest site.", "left_out": "The energies have no zero-point or thermal part, and no spin–orbit coupling. The cell is neutral, and the surface has no defects but those named."}, "known_errors": ["No measurement on a strained, capped, alloyed or partly covered metal was compared. Against 87 measured barriers on flat faces, mostly of metals, r²SCAN+rVV10's median error is 26% (0.08 eV), more often too high than too low, which misses our mark of 20%. Between cases that share an adatom or a substrate and differ by over 0.1 eV, it has the right order in 169 of 186 pairs, with a mean error of 47% of the mean difference. The measurements have errors too, and those of different laboratories sometimes differ severalfold. On the 67 that all three have, the median errors are 25% in r²SCAN+rVV10, 26% in PBEsol and 19% in RPBE.", "Against 26 measured adsorption energies of metal atoms, nearly all on metals, r²SCAN+rVV10's median error is 26% (0.53 eV; always guessing the measured median gives 15%), and it binds too strongly in 21. That misses our mark of 10%.", "A harder search from other starts, begun on another potential, was made for 24 random cases of this sort. It changed none of 31 barriers by over 0.03 eV, and 2 more had a value in only one of the searches. Rearranged structures are only met by chance, and it met one over 0.1 eV below the usual search's lowest in 1 of those cases. In one its lowest site was 1.6 eV (20%) higher.", "In 15 random cases on flat metals, two more layers with a finer k-mesh and more vacuum changed barriers by a mean of 0.01 eV (2% of their mean size) and at most 0.03 eV, and adsorption energies by a mean of 0.04 eV (1% or less of their mean size) and at most 0.14 eV. In 1 case the larger cell gave no barrier. In one more the two cells' lowest sites were unlike structures, 2.8 eV apart.", "In 11 random cases on flat metals, a wider cell changed barriers by a mean of 0.01 eV (3% of their mean size) and at most 0.07 eV, and adsorption energies by a mean of 0.04 eV (1% of their mean size) and at most 0.11 eV. In one more the two cells' lowest sites were unlike structures, 1.1 eV apart."], "meanings": "An adsorption energy is from the clean slab and the free atom, and is negative where the atom binds. A barrier for hopping is the highest saddle on the lowest route that was found from the adatom's lowest site to a copy of it, less that site's energy. A structure counts as rearranged, and not as a site, if an atom of the slab has left its place, or if the adatom lies over 2 Å below where it would touch the slab from above (by covalent radii).", "doubts": ["Some of these results are doubtful; see the notes after them."], "energies_eV": {"barrier for hopping, in the easiest direction": {"PBEsol": 0.117, "r²SCAN+rVV10": 0.116, "RPBE": 0.097}, "adsorption energy": {"PBEsol": -3.4, "r²SCAN+rVV10": -3.437, "RPBE": -2.573}}, "agreement_between_methods": ["The barrier for hopping spans 0.020 eV among these 3 methods, or 18% of their mean size.", "The adsorption energy spans 0.864 eV among these 3 methods, or 28% of their mean size.", "They agree on the sign of each energy that more than one of them gives."], "rates_per_second": {"about": "At 25, 100, 250 and 400 °C, for crossing one copy of that saddle from the site that its barrier counts from, by transition-state theory with no tunnelling or recrossing. Every method takes PBEsol's prefactors, which treat the adatom alone, on a held slab, as a quantum harmonic oscillator. The prefactors haven't been checked against measurements, and an error of 0.1 eV in a barrier changes a rate 49-fold at 25 °C and 5.6-fold at 400 °C.", "hopping, in the easiest direction": {"prefactor": "2.0e12, 2.0e12, 2.0e12, 2.0e12 (from vibrations of 2.7, 2.7 and 6.0 THz at the site, and 3.5 and 6.1 THz across the saddle)", "note": "The barrier is under 3 kT from 250 °C in PBEsol, r²SCAN+rVV10 and RPBE. The motion is then no longer by separate hops, and the rate is only a scale.", "PBEsol": "2.1e10, 5.2e10, 1.5e11, 2.7e11", "r²SCAN+rVV10": "2.2e10, 5.4e10, 1.5e11, 2.7e11", "RPBE": "4.6e10, 9.8e10, 2.3e11, 3.7e11", "fastest_over_slowest": "2.2, 1.9, 1.6, 1.4"}}, "routes_in_PBEsol": {"barrier for hopping, in the easiest direction": "Routes of this height span the whole plane. On the corrected potential one of them has 2 moves, of 1.5 and 1.5 Å, and advances by (-2.6, 0.0) Å."}, "sites_and_saddles_in_PBEsol": {"lowest site": {"place": "an fcc hollow (above no atom of the second layer)", "nearest_neighbours_A": "3 Rh at 2.47", "height_over_the_clean_slab's_outermost_atom_A": 1.93, "most_displaced_atom_of_the_slab": "Rh, by 0.03 Å", "adatom's_Bader_charge_e": 0.19, "adatom's_Hirshfeld_moment_muB": 0.0, "change_in_the_work_function_eV": -0.46, "atoms_around_the_adatom_A": "Cu 0.00 0.00 0.00; Rh -1.34 -0.77 -1.92; Rh 1.34 -0.78 -1.92; Rh 0.00 1.55 -1.92; Rh 0.00 -3.04 -1.92; Rh 2.63 1.52 -1.92; Rh -2.63 1.52 -1.92"}, "saddle of the hop": {"energy_over_the_lowest_site_eV": 0.117, "place": "a bridge", "nearest_neighbours_A": "2 Rh at 2.40", "height_over_the_clean_slab's_outermost_atom_A": 1.96, "most_displaced_atom_of_the_slab": "Rh, by 0.05 Å", "adatom's_Bader_charge_e": 0.19, "adatom's_Hirshfeld_moment_muB": 0.0, "change_in_the_work_function_eV": -0.46, "adatom's_rough_share_of_the_motion_along_the_path": 0.99, "atoms_around_the_adatom_A": "Cu 0.00 0.00 0.00; Rh -1.37 0.03 -1.97; Rh 1.37 0.03 -1.97; Rh 0.00 -2.23 -1.91; Rh 0.00 2.30 -1.91; Rh -2.64 -2.25 -1.95; Rh 2.64 -2.25 -1.95; Rh 2.64 2.32 -1.95; Rh -2.64 2.32 -1.95; Rh 0.00 -0.73 -4.12"}, "other site 1": {"energy_over_the_lowest_site_eV": 0.027, "place": "an hcp hollow (above an atom of the second layer)", "nearest_neighbours_A": "3 Rh at 2.47", "height_over_the_clean_slab's_outermost_atom_A": 1.94, "most_displaced_atom_of_the_slab": "Rh, by 0.03 Å", "adatom's_Bader_charge_e": 0.19, "adatom's_Hirshfeld_moment_muB": 0.0, "change_in_the_work_function_eV": -0.45, "atoms_around_the_adatom_A": "Cu 0.00 0.00 0.00; Rh -1.34 0.78 -1.93; Rh 0.00 -1.55 -1.93; Rh 1.34 0.78 -1.93; Rh -2.64 -1.52 -1.93; Rh 0.00 3.04 -1.93; Rh 2.64 -1.52 -1.93; Rh 0.00 0.00 -4.10"}}, "clean_surface": {"work_function_eV": {"PBEsol": 5.33, "r²SCAN+rVV10": 5.27, "RPBE": 4.99}, "top_layer's_d_band_centre_from_the_Fermi_level_eV": {"PBEsol": {"Rh": -1.96}}, "largest_Hirshfeld_moment_of_an_atom_muB": {"PBEsol": 0.0, "r²SCAN+rVV10": 0.38, "RPBE": 0.0}}, "free_atom": {"moment_muB": {"PBEsol": 1.0, "r²SCAN+rVV10": 1.0, "RPBE": 1.0}}, "notes_on_the_results": {"doubts": ["The clean slab is magnetic in r²SCAN+rVV10 (up to 0.38 μB on an atom), but not in PBEsol and RPBE. That magnetism may be an error of the functional, which its values then carry."]}, "run_times": ["r²SCAN+rVV10 relaxation of a bulk metal in the DFT code (1 atoms): 9 s on 8 vCPUs (AMD EPYC).", "r²SCAN+rVV10 relaxation of a clean slab (64 atoms): 1,171 s on 16 vCPUs (AMD EPYC).", "PBEsol relaxation of a bulk metal in the DFT code (1 atoms): 8 s on 8 vCPUs (AMD EPYC).", "PBEsol relaxation of a clean slab, 2 runs (64 atoms): 50 to 258 s each on 16 vCPUs (AMD EPYC).", "search for sites and paths on the learned potential PET-MAD-S v1.6.0 (65 atoms): 204 s on 8 vCPUs (AMD EPYC).", "PBEsol single points that steer the search in the DFT code, 2 runs (65 atoms): 30 to 108 s each on 16 vCPUs (AMD EPYC).", "search for sites and paths on the learned potential PET-MAD-S v1.6.0, corrected to the DFT points so far, 2 runs (65 atoms): 163 to 195 s each on 8 vCPUs (Intel Xeon).", "PBEsol points that settle a minimum, and its search for lower states, in the DFT code, 2 runs (65 atoms): 206 to 234 s each on 16 vCPUs (AMD EPYC).", "PBEsol points that settle a saddle, and its search for lower states, in the DFT code (65 atoms): 583 s on 16 vCPUs (Intel Xeon).", "PBEsol single point of a clean slab, with the search for lower states, in the DFT code (64 atoms): 338 s on 16 vCPUs (AMD EPYC).", "PBEsol states of a free atom in the DFT code (1 atoms): 11 s on 8 vCPUs (AMD EPYC).", "PBEsol single points for the adatom's vibrations in the DFT code, 2 runs (65 atoms): 148 to 183 s each on 16 vCPUs (AMD EPYC, Intel Xeon).", "r²SCAN+rVV10 single point of a clean slab, with the search for lower states, in the DFT code (64 atoms): 376 s on 16 vCPUs (AMD EPYC).", "r²SCAN+rVV10 states of a free atom in the DFT code (1 atoms): 31 s on 8 vCPUs (AMD EPYC).", "r²SCAN+rVV10 points that settle a minimum, and its search for lower states, in the DFT code, 2 runs (65 atoms): 839 to 1,020 s each on 16 vCPUs (Intel Xeon).", "r²SCAN+rVV10 points that settle a saddle, and its search for lower states, in the DFT code (65 atoms): 716 s on 16 vCPUs (Intel Xeon).", "RPBE relaxation of a bulk metal in the DFT code (1 atoms): 8 s on 8 vCPUs (AMD EPYC).", "RPBE relaxation of a clean slab, 2 runs (64 atoms): 40 to 307 s each on 16 vCPUs (AMD EPYC, Intel Xeon).", "RPBE single point of a clean slab, with the search for lower states, in the DFT code (64 atoms): 496 s on 16 vCPUs (Intel Xeon).", "RPBE states of a free atom in the DFT code (1 atoms): 11 s on 8 vCPUs (AMD EPYC).", "RPBE points that settle a minimum, and its search for lower states, in the DFT code, 2 runs (65 atoms): 430 to 1,161 s each on 16 vCPUs (Intel Xeon).", "RPBE points that settle a saddle, and its search for lower states, in the DFT code (65 atoms): 328 s on 16 vCPUs (AMD EPYC)."]}